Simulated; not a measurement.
{"formula": "RbEuBr3", "space_group": "I4/mcm", "property": "Mössbauer parameters", "of": {"nucleus": "151Eu"}, "method": {"name": "r²SCAN+rVV10", "program": "dft", "known_error": "In our tests its isomer shifts missed 26 measured ones by 1.3 mm/s on average, of a range of 14."}, "notes": ["The parameters are for atoms at rest. Velocities are for the γ ray of 21.54 keV. The coupling is eQVzz, for the ground level's tabulated quadrupole moment Q of +903 mb (Stone, IAEA, INDC(NDS)-0833, 2021).", "The isomer shift is against EuF₃, from the density at the nucleus by a straight line that is fitted to the measured shifts of 26 sites. It spreads the shifts of Eu(II) about half as widely again as they are measured. For Eu(III) it has held only in oxides and a fluoride. Beside Cl and Br, r²SCAN left that ion partly divalent, and its shift 4 mm/s too low. We haven't compared this nucleus's calculated couplings with measured ones.", "Spin–orbit coupling is left out, which can move the gradients at and beside Eu. In our tests it moved some heavy elements' by next to nothing, and Bi's in Bi₂Se₃ by over half.", "The gradients are those of the magnetic state, whose order, uneven filling of the orbitals or slight distortion can give a site a gradient or an asymmetry that the structure's symmetry forbids.", "The remaining notes are on the crystal's structure and ground state.", "r²SCAN can make the volume of a compound of divalent Eu 5% too small.", "r²SCAN puts europium's filled 4f states too high, so the real gap may be much wider than r²SCAN's.", "r²SCAN+rVV10 can choose the wrong magnetic order, or give one to a crystal that really has none."], "caution": "The crystal's structure or ground state is in some doubt; see the notes after the results.", "values": {"sites": {"Eu": {"isomer_shift_mm_per_s": -13.4, "quadrupole_coupling_mm_per_s": 2.04, "Vzz_1e21_V_per_m2": 1.62, "asymmetry": 0, "Vzz_axis": "along c (towards a neighbouring Br)"}}}, "structure": {"cell": {"a": 7.978, "c": 11.872}, "sites": [["Rb", "4b", 0, 0.5, 0.25], ["Eu", "4c", 0, 0, 0], ["Br", "4a", 0, 0, 0.25], ["Br", "8h", 0.1701, 0.6701, 0]], "relaxed_in": "r²SCAN+rVV10", "starting_structure": "a calculated one, made by putting other elements into a structure from the Materials Project or the Crystallography Open Database and relaxing it with the learned potential PET-OMat"}, "ground_state": {"method": "r²SCAN+rVV10", "program": "dft", "energy_above_hull_meV_per_atom": 51, "magnetic_order": "ferromagnetic", "kind_of_order_is_decided_in_this_method": false}, "notes_on_the_results": {"notes": ["No hyperfine field is given, since in our tests at Eu and Gd its contact part was 3 to 8 times the whole measured field.", "The remaining notes are on the crystal's structure and ground state.", "Another structure of this formula, one built by analogy with a form of RbCaBr₃, in space group Pnma, lies 20 meV per atom below the crystal.", "The magnetic order is undecided, since the lowest states are too close to rank with confidence.", "The gap depends on the order: in r²SCAN+rVV10 and on the same k-points, another state, with opposed spins and no net moment, has a gap that is 0.06 eV wider."]}, "run_times": {"this_property": ["r²SCAN+rVV10 single point with electric field gradients (10 atoms, 128 k-points, spin-polarised): 23 s on 16 vCPUs (Intel Xeon)."]}}